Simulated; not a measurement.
{"formula": "Ag2GeF8", "space_group": "C2/m", "property": "orbital make-up of the electronic states", "method": {"name": "r²SCAN+rVV10, with Löwdin's projections of the states", "program": "our DFT code", "known_error": "In our tests on 61 crystals, our DFT code and VASP agreed within 0.05 eV on a centre and 1 point on a share nine times in ten, but another choice of orbitals often changes a share by 10 to 60% of itself, and typically moves a centre by 0.1 eV, or by 0.3 for an early metal's d and 0.7 for a metal's p."}, "notes": ["Our DFT code projects the states on free atoms' orbitals, made orthogonal by Löwdin's method, and our own script averages over energy, so counts and shares are approximate.", "A shell's centre is the mean energy of the middle 80% of its filled states, over all its element's atoms, and its marks are the means around their 10% and 90% points. Its count includes its share of the bonds, so a formally empty shell has one too.", "What a shell has below the lowest energy that is counted, as in the 2s bands of N, O and F, is left out, so its count can be short.", "Energies are from the valence-band top, and states are counted down to −12 eV, or −17 for Ge 4s. A shell may have gaps between its marks, so its centre is a mean and needn't be a level. Weight in a distant band can pull a mark far out, and the centre too.", "The shares of the highest filled and the lowest empty state are means over any states that are degenerate with them. Those within 0.3 eV can differ, since a flatter band nearby can outweigh that state.", "The rest of the states lies in shells that aren't named, such as most elements' outer s, or in no orbital, as between the atoms. Most metals' empty p shells aren't projected on, so their neighbours' counts and shares take in part of that weight.", "The remaining notes are on the crystal's structure and ground state.", "Without a U, the gap in r²SCAN+rVV10 of a compound with moments on an open d shell can be several times too narrow.", "r²SCAN+rVV10 can choose the wrong magnetic order, or give one to a crystal that really has none."], "caution": "The crystal's structure or ground state is in some doubt; see the notes after the results.", "structure": {"cell": {"a": 8.814, "b": 7.048, "c": 4.594, "beta": 98.37}, "sites": [["Ag", "4i", 0.3567, 0, 0.7258], ["Ge", "2a", 0, 0, 0], ["F", "4i", 0.1196, 0, 0.708], ["F", "4i", 0.4113, 0, 0.2449], ["F", "8j", 0.1223, 0.1776, 0.1894]], "relaxed_in": "r²SCAN+rVV10", "starting_structure": "a calculated one from the Alexandria database"}, "values": {"filled_shells": {"Ag 4d": {"electrons_per_atom": 9.3, "centre_eV": -2.26, "lower_mark_eV": -4.8, "upper_mark_eV": -0.7}, "Ge 4s": {"electrons_per_atom": 0.5, "centre_eV": -8.34, "lower_mark_eV": -8.4, "upper_mark_eV": -7.0}, "Ge 4p": {"electrons_per_atom": 0.7, "centre_eV": -5.42, "lower_mark_eV": -6.3, "upper_mark_eV": -3.1}, "F 2p": {"electrons_per_atom": 5.6, "centre_eV": -3.3, "lower_mark_eV": -5.7, "upper_mark_eV": -1.4}}, "shares_within_0.3_eV_of_the_valence_band_top_percent": {"Ag 4d": 57, "F 2p": 41, "the rest": 2}, "shares_within_0.3_eV_of_the_conduction_band_bottom_percent": {"Ag 4d": 60, "F 2p": 36, "the rest": 4}, "shares_of_the_highest_filled_state_percent": {"Ag 4d": 57, "F 2p": 42, "the rest": 1}, "shares_of_the_lowest_empty_state_percent": {"Ag 4d": 63, "F 2p": 32, "Ge 4p": 1, "the rest": 5}}, "ground_state": {"method": "r²SCAN+rVV10", "program": "our DFT code", "energy_above_hull_meV_per_atom": 39, "magnetic_order": "antiferromagnetic"}, "notes_on_the_results": {"notes": ["The remaining notes are on the crystal's structure and ground state.", "The crystal's relaxation moved far from the starting structure.", "The crystal's strongest bonds, judged by their lengths, formed layers before its relaxation, and now form a three-dimensional network."]}, "run_times": {"this_property": ["Our DFT code, r²SCAN+rVV10 single point with density of states (22 atoms, 6×6×6 k-mesh, 10×10×10 k-mesh for the density of states, spin-polarised): 85 s on 16 vCPUs (AMD EPYC)."]}}